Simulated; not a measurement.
{"material": "amorphous Hf₀.₅Ti₀.₅O₁.₇₁N₀.₁₉ on Ga₂AsSb", "family": "amorphous insulators on silicon, germanium and other cubic channels", "design": {"channel": "Ga2AsSb", "host": "Ti", "guest": "Hf", "share": 0.5, "nitrogen": 0.1}, "what": "one cell of amorphous Hf₀.₅Ti₀.₅O₁.₇₁N₀.₁₉", "formula": "Hf17Ti17N6O59", "method": "Quenched from the melt with the learned potential PET-MAD, which also gave the vibrations, and relaxed with its cell in r²SCAN (our DFT code). The gap with vibrations is from one snapshot, so its difference from the gap at rest is noisy. A gap is at Γ. It passes over one filled level for every 20 anions, and up to as many empty ones that are spread over fewer than ten atoms. The optical permittivity is from r²SCAN in VASP.", "check_against_measurements": {"summary": "This method failed its check, against internal photoemission from one group on 12 channels and photoemission from seven groups on silicon. Between channels, a change in the insulator's conduction edge over the channel's valence edge was 0.68 eV off (root mean square), where 0.5 was allowed and predicting no change gives 0.70. A change of insulator was 0.69 eV off for electrons, against 0.64, and 0.87 for holes, against 0.92. Without silica, both were about twice as far off as predicting no change. Against internal photoemission, the conduction edges of insulators other than silica lay 0.5 eV too low on silicon, on average, and 0.5 eV too high on germanium. Barriers for holes were 0.7 eV too high on average, and Al₂O₃'s and HfO₂'s on silicon 0.9 to 2.3 eV too high. Nine of the alloy channels weren't compared, SiGe among them. The channel's gap, which the barrier for electrons subtracts, is unchecked, as are the density, the permittivity and the bonds.", "properties": {}}, "caveats": ["By our own rule, a cell is partly crystallised if its cations' strongest Bragg peak is over half a perfect crystal's. Glassy ones have 0.15 to 0.4 of it, and some lie between.", "The hybrid's gaps of these glasses can miss those of real films by about 2 eV either way. Silica's is 9.9 eV against a measured 8.9 (Afanas'ev and Stesmans, 2000)."], "quench_ps": 13.8, "partly_crystallised": false, "density_g_cm3": 6.187, "optical_permittivity_zz": 4.789, "gap_ev": {"r2scan": 2.973, "hse06": 3.846, "dielectric_dependent_pbe0": 4.25, "dielectric_dependent_pbe0_with_vibrations": 4.045}, "cations": {"Hf": {"anions_around": 6.176, "median_bond_angstrom": 2.106}, "Ti": {"anions_around": 5.294, "median_bond_angstrom": 1.929}}, "largest_force_left_ev_angstrom": 0.026, "structure_from_learned_potential": {"lattice_angstrom": [[10.93, 0.0, 0.0], [0.0, 10.93, 0.0], [0.0, 0.0, 10.93]], "sites_fractional": [["Hf", 0.8427, 0.004, 0.7943], ["O", 0.3472, 0.4947, 0.3508], ["N", 0.5281, 0.4967, 0.5092], ["O", 0.7474, 0.9545, 0.95], ["Hf", 0.6146, 0.171, 0.654], ["Ti", 0.9644, 0.436, 0.5036], ["Ti", 0.4187, 0.1853, 0.0705], ["Ti", 0.3912, 0.6344, 0.4459], ["O", 0.6762, 0.1472, 0.8362], ["O", 0.0466, 0.5595, 0.4351], ["O", 0.9202, 0.1348, 0.9065], ["Ti", 0.3316, 0.0044, 0.3879], ["O", 0.8622, 0.5307, 0.1253], ["O", 0.0689, 0.1344, 0.3933], ["O", 0.9647, 0.3989, 0.2972], ["Ti", 0.3414, 0.4547, 0.9083], ["Ti", 0.7342, 0.6387, 0.1176], ["N", 0.2481, 0.0075, 0.563], ["Hf", 0.8041, 0.9774, 0.1253], ["O", 0.2373, 0.8172, 0.0939], ["O", 0.2619, 0.7291, 0.3684], ["O", 0.0126, 0.484, 0.653], ["O", 0.0359, 0.2464, 0.0986], ["O", 0.8572, 0.8156, 0.7523], ["Ti", 0.0767, 0.2143, 0.9369], ["Hf", 0.6511, 0.1835, 0.2975], ["O", 0.6841, 0.6319, 0.9656], ["O", 0.118, 0.6764, 0.887], ["Ti", 0.1862, 0.1749, 0.5224], ["Hf", 0.1405, 0.3714, 0.709], ["Hf", 0.3935, 0.9002, 0.6407], ["O", 0.4903, 0.3216, 0.2881], ["O", 0.5916, 0.554, 0.193], ["O", 0.4849, 0.3086, 0.6523], ["Hf", 0.5702, 0.9792, 0.8696], ["Hf", 0.6741, 0.5052, 0.3805], ["O", 0.0004, 0.33, 0.8327], ["Hf", 0.5363, 0.6822, 0.8725], ["O", 0.7887, 0.6404, 0.3263], ["N", 0.7051, 0.9568, 0.2963], ["Hf", 0.9731, 0.5838, 0.2732], ["O", 0.2948, 0.5211, 0.0667], ["O", 0.1551, 0.0695, 0.9143], ["O", 0.4921, 0.4925, 0.8263], ["O", 0.4795, 0.0548, 0.7105], ["Ti", 0.9727, 0.8188, 0.6238], ["Ti", 0.1746, 0.0164, 0.7544], ["O", 0.7192, 0.358, 0.2761], ["O", 0.4702, 0.9443, 0.4798], ["N", 0.4345, 0.9424, 0.2568], ["O", 0.1715, 0.1791, 0.7042], ["O", 0.8087, 0.17, 0.414], ["Ti", 0.9188, 0.1266, 0.5109], ["O", 0.6949, 0.961, 0.6897], ["O", 0.1109, 0.7316, 0.6414], ["Ti", 0.5577, 0.8754, 0.3501], ["Hf", 0.4253, 0.3317, 0.4699], ["O", 0.553, 0.1363, 0.1512], ["O", 0.3474, 0.6574, 0.8997], ["O", 0.0237, 0.2713, 0.5566], ["O", 0.0187, 0.9707, 0.7213], ["N", 0.5202, 0.8311, 0.9922], ["O", 0.7831, 0.3532, 0.9908], ["O", 0.9827, 0.9873, 0.1529], ["O", 0.8581, 0.7256, 0.5498], ["O", 0.2541, 0.3361, 0.55], ["Ti", 0.1581, 0.7903, 0.2644], ["O", 0.7974, 0.1601, 0.17], ["Hf", 0.1029, 0.1051, 0.2158], ["Hf", 0.8252, 0.8245, 0.3821], ["O", 0.5075, 0.7046, 0.3585], ["Hf", 0.4353, 0.4628, 0.1877], ["N", 0.4257, 0.0637, 0.9583], ["Hf", 0.8167, 0.2836, 0.8366], ["O", 0.8027, 0.7892, 0.1513], ["O", 0.1905, 0.9554, 0.2961], ["O", 0.832, 0.1489, 0.6625], ["Ti", 0.207, 0.6673, 0.0211], ["O", 0.2695, 0.8699, 0.7791], ["O", 0.5357, 0.8237, 0.7507], ["Ti", 0.5795, 0.4638, 0.6775], ["O", 0.5715, 0.1935, 0.4698], ["O", 0.7025, 0.3533, 0.7051], ["O", 0.3194, 0.1715, 0.4012], ["O", 0.2709, 0.1398, 0.1446], ["O", 0.2557, 0.5142, 0.7467], ["O", 0.4382, 0.3549, 0.028], ["O", 0.6469, 0.6304, 0.7082], ["Hf", 0.3909, 0.9205, 0.0773], ["O", 0.9203, 0.9458, 0.501], ["O", 0.6657, 0.8096, 0.4919], ["Hf", 0.8627, 0.3337, 0.1541], ["O", 0.225, 0.333, 0.8903], ["O", 0.1107, 0.6419, 0.1643], ["Ti", 0.7092, 0.7832, 0.6508], ["O", 0.0006, 0.7756, 0.3259], ["O", 0.3608, 0.7109, 0.6035], ["Ti", 0.2268, 0.6846, 0.7491], ["O", 0.7987, 0.4576, 0.4978]]}, "structure_after_r2scan": {"lattice_angstrom": [[10.932, 0.096, 0.083], [0.096, 10.895, -0.005], [0.083, -0.005, 10.989]], "sites_fractional": [["Hf", 0.842, 0.0066, 0.7954], ["O", 0.3502, 0.4923, 0.3536], ["N", 0.5258, 0.4939, 0.5083], ["O", 0.7456, 0.9632, 0.9511], ["Hf", 0.6159, 0.1718, 0.6535], ["Ti", 0.9595, 0.4433, 0.4995], ["Ti", 0.4231, 0.1843, 0.0781], ["Ti", 0.3957, 0.6307, 0.4526], ["O", 0.6771, 0.1507, 0.8327], ["O", 0.0412, 0.564, 0.4282], ["O", 0.9213, 0.138, 0.903], ["Ti", 0.3326, 0.9995, 0.389], ["O", 0.8623, 0.5274, 0.1206], ["O", 0.0698, 0.1335, 0.3917], ["O", 0.9624, 0.4011, 0.2936], ["Ti", 0.339, 0.4535, 0.9088], ["Ti", 0.7331, 0.6361, 0.1039], ["N", 0.2477, 0.0088, 0.5653], ["Hf", 0.8055, 0.9707, 0.1259], ["O", 0.2417, 0.8178, 0.099], ["O", 0.2682, 0.7241, 0.3692], ["O", 0.0082, 0.4898, 0.6492], ["O", 0.0375, 0.2422, 0.0995], ["O", 0.8546, 0.8149, 0.7585], ["Ti", 0.0743, 0.2169, 0.9349], ["Hf", 0.6495, 0.1894, 0.2974], ["O", 0.6778, 0.6197, 0.9554], ["O", 0.1175, 0.6891, 0.8881], ["Ti", 0.1852, 0.1774, 0.5217], ["Hf", 0.134, 0.3766, 0.7073], ["Hf", 0.3999, 0.902, 0.6429], ["O", 0.4883, 0.3166, 0.283], ["O", 0.5884, 0.553, 0.188], ["O", 0.4847, 0.3091, 0.6505], ["Hf", 0.5712, 0.9815, 0.8708], ["Hf", 0.6683, 0.5198, 0.3759], ["O", 0.9959, 0.3373, 0.8334], ["Hf", 0.5324, 0.682, 0.8712], ["O", 0.7871, 0.653, 0.3184], ["N", 0.7118, 0.9408, 0.2958], ["Hf", 0.968, 0.5859, 0.2662], ["O", 0.2975, 0.5258, 0.0667], ["O", 0.1606, 0.0764, 0.9111], ["O", 0.4876, 0.4891, 0.8247], ["O", 0.4804, 0.0562, 0.7112], ["Ti", 0.9752, 0.8181, 0.6322], ["Ti", 0.1747, 0.0186, 0.7507], ["O", 0.717, 0.3628, 0.2778], ["O", 0.471, 0.943, 0.4797], ["N", 0.4351, 0.9254, 0.2623], ["O", 0.1594, 0.182, 0.7001], ["O", 0.8059, 0.1673, 0.4156], ["Ti", 0.9199, 0.1301, 0.5103], ["O", 0.697, 0.9644, 0.6901], ["O", 0.1151, 0.7314, 0.6395], ["Ti", 0.5632, 0.8666, 0.3528], ["Hf", 0.4243, 0.3297, 0.4686], ["O", 0.5531, 0.1214, 0.1597], ["O", 0.3446, 0.6589, 0.8981], ["O", 0.0205, 0.2777, 0.5494], ["O", 0.0206, 0.9652, 0.7309], ["N", 0.5177, 0.8329, 0.99], ["O", 0.7778, 0.3485, 0.9945], ["O", 0.9837, 0.9838, 0.1544], ["O", 0.8625, 0.7248, 0.5571], ["O", 0.2536, 0.3362, 0.5514], ["Ti", 0.1611, 0.786, 0.2684], ["O", 0.7965, 0.1577, 0.1737], ["Hf", 0.1036, 0.0989, 0.2156], ["Hf", 0.8322, 0.8265, 0.3971], ["O", 0.5217, 0.693, 0.3677], ["Hf", 0.4334, 0.4633, 0.1878], ["N", 0.4306, 0.0699, 0.9608], ["Hf", 0.8142, 0.2876, 0.8377], ["O", 0.8034, 0.7823, 0.1156], ["O", 0.1895, 0.95, 0.302], ["O", 0.8362, 0.1503, 0.6622], ["Ti", 0.2059, 0.6733, 0.0212], ["O", 0.2719, 0.873, 0.7769], ["O", 0.5403, 0.8253, 0.7521], ["Ti", 0.5771, 0.4628, 0.6754], ["O", 0.5706, 0.1916, 0.4694], ["O", 0.7031, 0.354, 0.7018], ["O", 0.32, 0.1686, 0.4019], ["O", 0.2784, 0.1194, 0.1497], ["O", 0.2508, 0.5167, 0.7466], ["O", 0.4337, 0.3522, 0.0308], ["O", 0.6431, 0.6286, 0.7057], ["Hf", 0.3913, 0.9261, 0.0826], ["O", 0.9263, 0.9468, 0.5104], ["O", 0.6682, 0.8113, 0.5003], ["Hf", 0.8615, 0.3315, 0.1554], ["O", 0.2209, 0.3369, 0.8891], ["O", 0.1108, 0.6428, 0.1629], ["Ti", 0.7101, 0.7829, 0.6575], ["O", 0.9991, 0.7765, 0.3222], ["O", 0.3667, 0.711, 0.6062], ["Ti", 0.2273, 0.687, 0.7512], ["O", 0.7941, 0.4717, 0.4907]]}, "run_times": ["r²SCAN and HSE06 on the channel's crystal in our DFT code (8 atoms): 91 s on 16 vCPUs (AMD EPYC).", "melt, quench and vibrations of the glass with PET-MAD, 6 runs (99 atoms): 1,106 to 1,254 s each on 4 vCPUs (Intel Xeon).", "r²SCAN relaxation of the glass in our DFT code, 6 runs (99 atoms): 275 to 883 s each on 16 vCPUs (AMD EPYC, Intel Xeon).", "levels of the glass in our DFT code, once with HSE06 and twice with dielectric-dependent PBE0, 6 runs (99 atoms): 352 to 771 s each on 16 vCPUs (AMD EPYC).", "melt and quench of the insulator on the channel with PET-MAD, 10 runs (239 atoms): 547 to 1,084 s each on 16 vCPUs (AMD EPYC, Intel Xeon).", "r²SCAN relaxation of the stack in our DFT code, 10 runs (239 atoms): 339 to 561 s each on 16 vCPUs (AMD EPYC, Intel Xeon)."]}